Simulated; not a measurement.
{"formula": "Cd", "space_group": "P6_3/mmc", "property": "Seebeck coefficient against doping and temperature", "of": {"carriers": "electrons"}, "method": {"name": "Boltzmann equation at a constant relaxation time, on HSE06's bands with spin–orbit coupling, as our own script fitted them to its levels and r²SCAN's", "program": "The DFT code and BoltzTraP2 26.3.1", "known_error": "In our tests on five undoped semimetals at 300 K, it had the wrong sign in two, and missed the measured coefficients by 8 to 79 μV/K, while it gave another, Fe₂VAl, a false gap of about 1 eV. In later tests with the DFT code on ScAs and WSi₂, whose bands overlap by over 1 eV, it had the right signs, and missed their small coefficients by up to 7 μV/K. Our only test on a doped crystal whose bands overlap by over 0.1 eV in r²SCAN was Cu₃SbSe₄, which is really a semiconductor, and there it missed measured coefficients by up to 370 μV/K."}, "notes": ["Each mass is that of one parabolic band with as many electrons and the same conductivity or Seebeck coefficient. Those are of the electrons alone, and count the undoped crystal's own among them. The Seebeck mass is null where no such band was found.", "The values without an axis are for grains of all orientations side by side.", "While one sign of carrier conducts, the coefficient depends on how the relaxation time changes with energy, and not on its length. The second set of values has scattering in proportion to the density of states, which in doped crystals missed measurements by more, nearly always falling short, and sometimes had the wrong sign. Among undoped semimetals it had the measured sign in CoSi, NbP, NbAs, TaAs and ScAs, but on r²SCAN's bands not in Fe₂VAl.", "Doping only moves the Fermi level in the static crystal's bands, which is crude at 10²¹ per cm³. Phonon drag and polarons are left out, and whether the crystal can be so doped or so heated isn't calculated."], "caution": "Some of these results are doubtful; see the notes after them.", "values": {"seebeck_coefficient_microvolt_per_K": null}, "structure": {"cell": {"a": 2.956, "c": 5.846}, "sites": [["Cd", "2c", "1/3", "2/3", 0.25]], "relaxed_in": "r²SCAN", "starting_structure": "a measured one from the Crystallography Open Database"}, "ground_state": {"method": "r²SCAN", "program": "dft", "energy_above_hull_meV_per_atom": 0, "magnetic_order": "none"}, "notes_on_the_results": {"notes": ["The fit to HSE06's levels misses by more than our check allows. The interpolation misses further points by about 21 meV and puts a band edge 128 meV beyond every calculated level, which is more than our check allows. So the figures are only a guide, and aren't counted as this crystal's values.", "The bands are r²SCAN's, corrected by a fit to HSE06's own levels at 112 k-points. Near the edges the fit misses a point that is left out of it by about 38 meV, on average.", "The bands have an overlap of 5.02 eV, against an overlap of 4.44 eV in r²SCAN with spin–orbit coupling. A narrow gap or an overlap can change much with the method, and these results with it.", "Within 0.3 eV of their bottom, the conduction bands have minima at Γ (one valley).", "BoltzTraP2 interpolated the bands from 577 k-points that symmetry leaves distinct, and misses further points in and around the overlap by about 21 meV.", "If the real crystal has a gap, even HSE06 may leave it too narrow or closed, since the structure was relaxed without one, which can move the bonds that set it.", "The undoped crystal's own electrons and holes change the coefficient by 10 μV/K or more up to 10²⁰ per cm³ at 300 K, up to 10²¹ at 600 K and up to 10²¹ at 900 K, and the second set's often at heavier doping and lower temperature too. Those values, of which some even have their sign reversed, hang on the overlap, and on giving electrons and holes the same relaxation time.", "The undoped values hang on the overlap, and the coefficient above all on the assumption that electrons and holes have the same relaxation time. At 300, 600 and 900 K the two sets disagree even in its sign, so the bands alone don't settle it.", "No doping that was calculated gives the coefficient the carriers' own sign, so they have no power factor."]}, "run_times": {"this_property": ["r²SCAN+SOC single point with band energies, 7 runs (2 atoms, 1,372 k-points): from 9 s (bands at 24 k-points) to 31 s (bands at 247 k-points) on 4 vCPUs (Intel Xeon), summing to 1.9 min.", "Gaussian-process model of a hybrid's correction to the bands, 5 runs: 1 to 2 s each on 4 vCPUs (AMD EPYC), summing to 8 s.", "HSE06+SOC single point with band energies, 4 runs (2 atoms, 196 k-points, light settings): from 24 s to 42 s (both of those: bands at 20 k-points) on 16 vCPUs, summing to 2.1 min.", "BoltzTraP2, band interpolation and Boltzmann transport (2 atoms, 6 bands, 577 irreducible k-points): 15 s on 4 vCPUs (AMD EPYC).", "BoltzTraP2, band interpolation and search for valleys (2 atoms, 6 bands, 577 irreducible k-points): 11 s on 4 vCPUs (AMD EPYC).", "Together these used 43 vCPU-minutes."]}}